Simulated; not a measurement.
{"formula": "Rh3Ir2Pt", "space_group": "P4/mmm", "property": "plasma frequency and Fermi velocity", "method": {"name": "r²SCAN", "program": "The DFT code and BoltzTraP2 26.3.1", "known_error": "In our tests on 28 metals, its plasma frequencies missed the measured ones by 13% in the median and were mostly too high, most of all in the magnets Fe and FeSn, at 1.7 and 2.6 times the measured."}, "notes": ["BoltzTraP2 interpolated the bands from 3996 irreducible k-points. The sums over the Fermi surface are at 300 K, without spin–orbit coupling. The plasma frequency is Drude's, unscreened. All electrons are taken to have one mean free path λ, which isn't calculated. Correlations that make electrons heavier are left out."], "structure": {"cell": {"a": 2.709, "c": 11.555}, "sites": [["Rh", "1a", 0, 0, 0], ["Rh", "2g", 0, 0, 0.3265], ["Ir", "2h", 0.5, 0.5, 0.1665], ["Pt", "1d", 0.5, 0.5, 0.5]], "relaxed_in": "r²SCAN", "starting_structure": "a calculated one from the Alexandria database"}, "values": {"plasma_frequency_eV": 7.98, "rms_fermi_velocity_1e5_m_per_s": 5.51, "resistivity_times_mean_free_path_1e-16_ohm_m2": 4.56, "lowest_plasma_frequency_eV": 7.06, "highest_plasma_frequency_eV": 8.4, "resistivity_times_mean_free_path_along_best_axis_1e-16_ohm_m2": 4.11, "resistivity_times_mean_free_path_along_worst_axis_1e-16_ohm_m2": 5.82}, "ground_state": {"method": "r²SCAN", "program": "dft", "energy_above_hull_meV_per_atom": 8, "magnetic_order": "none"}, "notes_on_the_results": {"notes": ["The plasma frequency is 8.40 eV in the ab plane and 7.06 along c, with a root mean square of 7.98. On their own k-mesh, these sums have 1.13 states per eV and atom at the Fermi level.", "The resistivity times λ is 4.11 × 10⁻¹⁶ Ω m² in the ab plane and 5.82 along c, with a harmonic mean of 4.56."]}, "run_times": {"this_property": ["r²SCAN single point with band energies, 6 runs (6 atoms, 512 k-points): from 12 s (bands at 98 k-points) to 19 s (bands at 320 k-points) on 4 vCPUs (AMD EPYC), summing to 1.7 min.", "r²SCAN single point with band energies, 7 runs (6 atoms, 512 k-points): from 8 s (bands at 588 k-points) to 15 s (bands at 999 k-points) on 16 vCPUs (AMD EPYC), summing to 79 s.", "BoltzTraP2, band interpolation and Boltzmann transport, 4 runs (6 atoms, 15 bands): from 12 s (98 irreducible k-points) to 41 s (1,467 irreducible k-points) on 4 vCPUs (Intel Xeon), summing to 86 s.", "BoltzTraP2, band interpolation and Boltzmann transport (6 atoms, 15 bands, 3,996 irreducible k-points): 89 s on 32 vCPUs (AMD EPYC).", "Together these used 81 vCPU-minutes."]}}